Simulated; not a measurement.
{"formula": "CsCr3S5", "space_group": "C2/m", "property": "a calculation that gave no result", "of": {"calculation": "magnetocrystalline anisotropy", "settings": {"functional": "r2SCAN", "self-consistent": false}}, "method": {"name": "magnetocrystalline anisotropy, for the crystal as relaxed in r²SCAN", "program": "dft"}, "notes": ["The remaining notes are on the crystal's structure and ground state.", "r²SCAN can choose the wrong magnetic order, or give one to a crystal that really has none."], "caution": "The crystal's structure or ground state is in some doubt; see the notes after the results.", "structure": {"cell": {"a": 19.909, "b": 3.558, "c": 12.259, "beta": 122.92}, "sites": [["Cs", "4i", 0.2465, 0, 0.3405], ["Cr", "2a", 0, 0, 0], ["Cr", "2c", 0, 0, 0.5], ["Cr", "4i", 0.336, 0, 0.1098], ["Cr", "4i", 0.4902, 0, 0.7369], ["S", "4i", 0.0783, 0, 0.8988], ["S", "4i", 0.0841, 0, 0.4098], ["S", "4i", 0.2409, 0, 0.8841], ["S", "4i", 0.4241, 0, 0.8496], ["S", "4i", 0.4256, 0, 0.349]], "relaxed_in": "r²SCAN", "starting_structure": "a calculated one from the Open Quantum Materials Database"}, "ground_state": {"method": "r²SCAN", "program": "dft", "energy_above_hull_meV_per_atom": 0, "magnetic_order": "ferrimagnetic"}, "notes_on_the_results": {"notes": ["The anisotropy is not settled, since the spins' response to spin–orbit coupling comes out unstable. An unstable response may be the method's fault, or the calculated collinear order may be no minimum.", "The remaining notes are on the crystal's structure and ground state.", "Without a U, the gap in r²SCAN of a compound with moments on an open d shell can be several times too narrow."]}, "run_times": {"this_calculation": ["r²SCAN single point with force-theorem magnetic anisotropy, stopped by an error, 3 runs (18 atoms, 48 k-points, spin-polarised): 66 s to 2.3 min each on 16 vCPUs (Intel Xeon), summing to 5.1 min."]}}